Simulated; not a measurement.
{"formula": "Ag2SiSe3", "space_group": "Cmc2_1", "property": "second-order optical susceptibility", "method": {"name": "r²SCAN perturbation theory to third order, for the electrons at low frequency with the ions held, on the structure from r²SCAN+rVV10", "program": "The DFT code, with our own scripts for the figures over directions", "known_error": "In our tests on CdTe, ZnGeP₂, GaAs and ZnO, whose gaps in r²SCAN are under 1.5 eV, the largest entries were 1.2, 1.2, 1.35 and 3.2 times those measured with infrared light (ZnO's by Zu et al., arXiv:2304.14532), and a smaller entry was far rougher."}, "notes": ["The response has local fields but no excitons, and keeps r²SCAN's own gap, which is about 0.9 eV on its k-mesh, though a mesh can miss the band edges.", "d is half of χ⁽²⁾, in Voigt's notation with x, y and z along a, b and c. Symmetry, and Kleinman's at low frequency, gives the entries that aren't listed, and all change sign in the inverted crystal.", "A powder's d is Kurtz and Perry's root mean square over orientations, which ignores phase matching. The largest d is a size, without its sign.", "A direction in square brackets is a lattice vector's.", "The remaining notes are on the crystal's structure and ground state.", "r²SCAN+rVV10 puts Cu's and Ag's filled d levels too high, so such a compound's gap is typically 0.6 to 1.1 eV too narrow, and can close."], "values": {"powder_d_pm_per_V": 26.2, "largest_d_with_pump_and_harmonic_polarised_alike_pm_per_V": 29.7, "light_polarised_for_that_d": "along [101]", "d_pm_per_V": {"d31": -29.5, "d33": 28.4, "d32": -25.5}, "refractive_indices_for_light_polarised": {"along a": 2.683, "along b": 2.733, "along c": 2.851}, "miller_ratio_pm_per_V": 0.091}, "structure": {"cell": {"a": 11.922, "b": 7.333, "c": 6.635}, "sites": [["Ag", "8b", 0.1435, 0.1347, 0], ["Si", "4a", 0, 0.3433, 0.4625], ["Se", "4a", 0, 0.3645, 0.8232], ["Se", "8b", 0.1601, 0.2025, 0.3851]], "relaxed_in": "r²SCAN+rVV10", "starting_structure": "a calculated one, made by putting other elements into a structure from the Materials Project or the Crystallography Open Database and relaxing it with the learned potential PET-OMat"}, "ground_state": {"method": "r²SCAN+rVV10", "program": "dft", "energy_above_hull_meV_per_atom": 40, "magnetic_order": "none"}, "notes_on_the_results": {"notes": ["Miller's ratio is the powder's d over the cube of the mean linear susceptibility. The run bounds its own numerical error at 0.13 pm/V in an entry of d.", "The remaining notes are on the crystal's structure and ground state.", "Another structure of this formula, one built by analogy with a form of Ag₂SiS₃, in space group P2_1/c, lies 18 meV per atom below the crystal."]}, "run_times": {"this_property": ["r²SCAN DFPT Raman tensors and χ⁽²⁾ with their ground state (12 atoms, 4×4×4 k-mesh, 8×8×8 k-mesh for the density and further k-points of its own for the field's response): 20 min on 16 vCPUs (Intel Xeon)."]}}